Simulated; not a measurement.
{"series": "the reactions of one O vacancy (at O62, a vacancy of O) in a stack of amorphous La₂O₃ on amorphous SiO₂, by the reagent", "what_changes": "the reagent", "about": "These values are gathered from the members' own records, and the series may have further members that aren't given here. A pair of members is compared in the methods that have both. The methods disagree on it if two put it in opposite orders, each by more than any stated margin, and it's otherwise too close to tell if one is within that margin. Signs are counted likewise. A percentage is null where the mean size is within the margin. Agreement between methods doesn't show that they're right.", "quantities": [{"quantity": "the barrier from the start, in eV", "methods_and_checks": [{"for": ["H that leaves"], "about": "Plane-wave PAW DFT, with waves that fade out about a cutoff of 510 eV and end at 561, the one k-point (¼, ¼, ¼) and 0.01 eV of Gaussian smearing. A learned potential proposed each route, and r²SCAN and HSE06 each relaxed its ends and its elastic band, unless a member's note says otherwise. The other hybrids are single points on HSE06's path, and the other functionals on r²SCAN's. Each member has its own lowest route, so the partner atoms can differ, as well as what the series changes. A route has a start and an end. Each is this route's own local minimum, with the reactants or the products side by side, and their lowest form can lie well under it. Against 10 measured activation energies of H₂'s reaction with dangling bonds and of the H's loss, with zero-point terms, HSE06 was 0.35 eV off on average (16% of their size). That missed our marks, but beat predicting no change between like cases. The others' mean misses were: HISS 0.36 eV (17%), r²SCAN 0.39 eV (18%). At the Si and Ge of a channel, its barriers counted from H₂ in the gas were on average 0.33 eV too low (21%), and its energies to free an H atom 0.48 eV too high (18%). Some of the measured barriers count from H₂ dissolved in the oxide, which could move that first error by 0.1 eV (6%) either way. Those are all in Si, SiGe, SiC or SiO₂, and no other material's, passivant's or step's energy was checked."}, {"for": ["H₂"], "about": "Plane-wave PAW DFT, with waves that fade out about a cutoff of 510 eV and end at 561, the one k-point (¼, ¼, ¼) and 0.01 eV of Gaussian smearing. A learned potential proposed each route, and r²SCAN and HSE06 each relaxed its ends and its elastic band, unless a member's note says otherwise. The other hybrids are single points on HSE06's path, and the other functionals on r²SCAN's. Each member has its own lowest route, so the partner atoms can differ, as well as what the series changes. A route has a start and an end. Each is this route's own local minimum, with the reactants or the products side by side, and their lowest form can lie well under it. A site alone was relaxed once from the clean stack's structure, with no search for lower forms. Against 10 measured activation energies of H₂'s reaction with dangling bonds and of the H's loss, with zero-point terms, HSE06 was 0.35 eV off on average (16% of their size). That missed our marks, but beat predicting no change between like cases. The others' mean misses were: HISS 0.36 eV (17%), r²SCAN 0.39 eV (18%). At the Si and Ge of a channel, its barriers counted from H₂ in the gas were on average 0.33 eV too low (21%), and its energies to free an H atom 0.48 eV too high (18%). Some of the measured barriers count from H₂ dissolved in the oxide, which could move that first error by 0.1 eV (6%) either way. Those are all in Si, SiGe, SiC or SiO₂, and no other material's, passivant's or step's energy was checked."}], "members": [{"member": "H that leaves", "note": "The step is H in the O vacancy → the vacancy + H on a nearby anion, in a cell of charge +1. In HSE06 and r²SCAN an atom over 5 Å away moves by over 0.4 Å between the ends, so the energies may include a change in the stack itself. The two paths differ in whether La17–O142 and La20–O73 change, so some of the functionals' spread may come from that.", "HSE06": 2.54, "HISS": 2.71, "r²SCAN": 2.38}, {"member": "H₂", "note": "The step is the O vacancy + H₂ → 2 H on its cations. In HSE06 and r²SCAN the start reacted as it relaxed, so it was relaxed again with La15–H196, La12–H197 and La24–H196 held apart, at about a learned potential's distance. It is no minimum, and energies that count from it depend on that distance. In HSE06 and r²SCAN the program warned that the band's barrier is doubtful. In HSE06 and r²SCAN no point of the path is higher than its start, which stands for the top. The two paths differ in whether La19–O177 changes, so some of the functionals' spread may come from that.", "HSE06": 0.0, "HISS": 0.0, "r²SCAN": 0.0, "r²SCAN+rVV10": 0.0, "RPBE": 0.0}], "agreement": {"margin": 0.05, "all methods": {"on_each_member's_sign": {"agree": 1, "disagree": 0, "too_close_to_tell": 1}, "on_each_pair's_order": {"agree": 1, "disagree": 0}}, "HISS against HSE06": {"on_each_member's_sign": {"agree": 1, "disagree": 0, "too_close_to_tell": 1}, "on_each_pair's_order": {"agree": 1, "disagree": 0}, "mean_difference": 0.085, "mean_absolute_difference_as_percent_of_the_mean_size": 6.7, "mean_absolute_difference_in_changes_between_members_as_percent_of_their_mean_size": 6.7}, "r²SCAN against HSE06": {"on_each_member's_sign": {"agree": 1, "disagree": 0, "too_close_to_tell": 1}, "on_each_pair's_order": {"agree": 1, "disagree": 0}, "mean_difference": -0.08, "mean_absolute_difference_as_percent_of_the_mean_size": 6.3, "mean_absolute_difference_in_changes_between_members_as_percent_of_their_mean_size": 6.3}}}, {"quantity": "the reverse barrier, in eV", "methods_and_checks": [{"for": ["H that leaves"], "about": "Plane-wave PAW DFT, with waves that fade out about a cutoff of 510 eV and end at 561, the one k-point (¼, ¼, ¼) and 0.01 eV of Gaussian smearing. A learned potential proposed each route, and r²SCAN and HSE06 each relaxed its ends and its elastic band, unless a member's note says otherwise. The other hybrids are single points on HSE06's path, and the other functionals on r²SCAN's. Each member has its own lowest route, so the partner atoms can differ, as well as what the series changes. A route has a start and an end. Each is this route's own local minimum, with the reactants or the products side by side, and their lowest form can lie well under it. Against 10 measured activation energies of H₂'s reaction with dangling bonds and of the H's loss, with zero-point terms, HSE06 was 0.35 eV off on average (16% of their size). That missed our marks, but beat predicting no change between like cases. The others' mean misses were: HISS 0.36 eV (17%), r²SCAN 0.39 eV (18%). At the Si and Ge of a channel, its barriers counted from H₂ in the gas were on average 0.33 eV too low (21%), and its energies to free an H atom 0.48 eV too high (18%). Some of the measured barriers count from H₂ dissolved in the oxide, which could move that first error by 0.1 eV (6%) either way. Those are all in Si, SiGe, SiC or SiO₂, and no other material's, passivant's or step's energy was checked."}, {"for": ["H₂"], "about": "Plane-wave PAW DFT, with waves that fade out about a cutoff of 510 eV and end at 561, the one k-point (¼, ¼, ¼) and 0.01 eV of Gaussian smearing. A learned potential proposed each route, and r²SCAN and HSE06 each relaxed its ends and its elastic band, unless a member's note says otherwise. The other hybrids are single points on HSE06's path, and the other functionals on r²SCAN's. Each member has its own lowest route, so the partner atoms can differ, as well as what the series changes. A route has a start and an end. Each is this route's own local minimum, with the reactants or the products side by side, and their lowest form can lie well under it. A site alone was relaxed once from the clean stack's structure, with no search for lower forms. Against 10 measured activation energies of H₂'s reaction with dangling bonds and of the H's loss, with zero-point terms, HSE06 was 0.35 eV off on average (16% of their size). That missed our marks, but beat predicting no change between like cases. The others' mean misses were: HISS 0.36 eV (17%), r²SCAN 0.39 eV (18%). At the Si and Ge of a channel, its barriers counted from H₂ in the gas were on average 0.33 eV too low (21%), and its energies to free an H atom 0.48 eV too high (18%). Some of the measured barriers count from H₂ dissolved in the oxide, which could move that first error by 0.1 eV (6%) either way. Those are all in Si, SiGe, SiC or SiO₂, and no other material's, passivant's or step's energy was checked."}], "members": [{"member": "H that leaves", "note": "The step is H in the O vacancy → the vacancy + H on a nearby anion, in a cell of charge +1. In HSE06 and r²SCAN an atom over 5 Å away moves by over 0.4 Å between the ends, so the energies may include a change in the stack itself. The two paths differ in whether La17–O142 and La20–O73 change, so some of the functionals' spread may come from that.", "HSE06": 0.86, "HISS": 1.03, "r²SCAN": 0.64}, {"member": "H₂", "note": "The step is the O vacancy + H₂ → 2 H on its cations. In HSE06 and r²SCAN the start reacted as it relaxed, so it was relaxed again with La15–H196, La12–H197 and La24–H196 held apart, at about a learned potential's distance. It is no minimum, and energies that count from it depend on that distance. In HSE06 and r²SCAN the program warned that the band's barrier is doubtful. In HSE06 and r²SCAN no point of the path is higher than its start, which stands for the top. The two paths differ in whether La19–O177 changes, so some of the functionals' spread may come from that.", "HSE06": 1.74, "HISS": 1.82, "r²SCAN": 1.66, "r²SCAN+rVV10": 1.59, "RPBE": 1.65}], "agreement": {"margin": 0.05, "all methods": {"on_each_member's_sign": {"agree": 2, "disagree": 0}, "on_each_pair's_order": {"agree": 1, "disagree": 0}}, "HISS against HSE06": {"on_each_member's_sign": {"agree": 2, "disagree": 0}, "on_each_pair's_order": {"agree": 1, "disagree": 0}, "mean_difference": 0.125, "mean_absolute_difference_as_percent_of_the_mean_size": 9.6, "mean_absolute_difference_in_changes_between_members_as_percent_of_their_mean_size": 10.2}, "r²SCAN against HSE06": {"on_each_member's_sign": {"agree": 2, "disagree": 0}, "on_each_pair's_order": {"agree": 1, "disagree": 0}, "mean_difference": -0.15, "mean_absolute_difference_as_percent_of_the_mean_size": 11.5, "mean_absolute_difference_in_changes_between_members_as_percent_of_their_mean_size": 15.9}}}, {"quantity": "the reaction energy, in eV", "methods_and_checks": [{"for": ["H that leaves"], "about": "Plane-wave PAW DFT, with waves that fade out about a cutoff of 510 eV and end at 561, the one k-point (¼, ¼, ¼) and 0.01 eV of Gaussian smearing. A learned potential proposed each route, and r²SCAN and HSE06 each relaxed its ends and its elastic band, unless a member's note says otherwise. The other hybrids are single points on HSE06's path, and the other functionals on r²SCAN's. Each member has its own lowest route, so the partner atoms can differ, as well as what the series changes. A route has a start and an end. Each is this route's own local minimum, with the reactants or the products side by side, and their lowest form can lie well under it. Against 10 measured activation energies of H₂'s reaction with dangling bonds and of the H's loss, with zero-point terms, HSE06 was 0.35 eV off on average (16% of their size). That missed our marks, but beat predicting no change between like cases. The others' mean misses were: HISS 0.36 eV (17%), r²SCAN 0.39 eV (18%). At the Si and Ge of a channel, its barriers counted from H₂ in the gas were on average 0.33 eV too low (21%), and its energies to free an H atom 0.48 eV too high (18%). Some of the measured barriers count from H₂ dissolved in the oxide, which could move that first error by 0.1 eV (6%) either way. Those are all in Si, SiGe, SiC or SiO₂, and no other material's, passivant's or step's energy was checked."}, {"for": ["H₂"], "about": "Plane-wave PAW DFT, with waves that fade out about a cutoff of 510 eV and end at 561, the one k-point (¼, ¼, ¼) and 0.01 eV of Gaussian smearing. A learned potential proposed each route, and r²SCAN and HSE06 each relaxed its ends and its elastic band, unless a member's note says otherwise. The other hybrids are single points on HSE06's path, and the other functionals on r²SCAN's. Each member has its own lowest route, so the partner atoms can differ, as well as what the series changes. A route has a start and an end. Each is this route's own local minimum, with the reactants or the products side by side, and their lowest form can lie well under it. A site alone was relaxed once from the clean stack's structure, with no search for lower forms. Against 10 measured activation energies of H₂'s reaction with dangling bonds and of the H's loss, with zero-point terms, HSE06 was 0.35 eV off on average (16% of their size). That missed our marks, but beat predicting no change between like cases. The others' mean misses were: HISS 0.36 eV (17%), r²SCAN 0.39 eV (18%). At the Si and Ge of a channel, its barriers counted from H₂ in the gas were on average 0.33 eV too low (21%), and its energies to free an H atom 0.48 eV too high (18%). Some of the measured barriers count from H₂ dissolved in the oxide, which could move that first error by 0.1 eV (6%) either way. Those are all in Si, SiGe, SiC or SiO₂, and no other material's, passivant's or step's energy was checked."}], "members": [{"member": "H that leaves", "note": "The step is H in the O vacancy → the vacancy + H on a nearby anion, in a cell of charge +1. In HSE06 and r²SCAN an atom over 5 Å away moves by over 0.4 Å between the ends, so the energies may include a change in the stack itself. The two paths differ in whether La17–O142 and La20–O73 change, so some of the functionals' spread may come from that.", "HSE06": 1.69, "HISS": 1.68, "r²SCAN": 1.74}, {"member": "H₂", "note": "The step is the O vacancy + H₂ → 2 H on its cations. In HSE06 and r²SCAN the start reacted as it relaxed, so it was relaxed again with La15–H196, La12–H197 and La24–H196 held apart, at about a learned potential's distance. It is no minimum, and energies that count from it depend on that distance. In HSE06 and r²SCAN the program warned that the band's barrier is doubtful. In HSE06 and r²SCAN no point of the path is higher than its start, which stands for the top. The two paths differ in whether La19–O177 changes, so some of the functionals' spread may come from that.", "HSE06": -1.74, "HISS": -1.82, "r²SCAN": -1.66, "r²SCAN+rVV10": -1.59, "RPBE": -1.65}], "agreement": {"margin": 0.05, "all methods": {"on_each_member's_sign": {"agree": 2, "disagree": 0}, "on_each_pair's_order": {"agree": 1, "disagree": 0}}, "HISS against HSE06": {"on_each_member's_sign": {"agree": 2, "disagree": 0}, "on_each_pair's_order": {"agree": 1, "disagree": 0}, "mean_difference": -0.045, "mean_absolute_difference_as_percent_of_the_mean_size": 2.6, "mean_absolute_difference_in_changes_between_members_as_percent_of_their_mean_size": 2.0}, "r²SCAN against HSE06": {"on_each_member's_sign": {"agree": 2, "disagree": 0}, "on_each_pair's_order": {"agree": 1, "disagree": 0}, "mean_difference": 0.065, "mean_absolute_difference_as_percent_of_the_mean_size": 3.8, "mean_absolute_difference_in_changes_between_members_as_percent_of_their_mean_size": 0.9}}}]}